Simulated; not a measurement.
{"formula": "Sr2YRuO6", "space_group": "P2_1/c", "property": "surface energy and band edges", "of": {"face": "(1 0 -1)", "termination": "O, with O at 0.20 Å and O at 0.92 Å beneath it as cut"}, "method": {"name": "r²SCAN on a slab, with HSE06 for the band edges that are marked so", "program": "dft", "known_error": "Magnets with a gap are untested, and on ten faces of other crystals ionisation energies were on average 0.8 eV too low in r²SCAN and 0.4 eV off in HSE06, and up to 1.7 and 1.1 too low."}, "notes": ["The slab was started in the crystal's magnetic order, and no other was tried at the face.", "The band edges are the crystal's own, and leave out the face's states in the gap.", "The moments are sizes, for each element's outermost atoms, however deep those lie. Each is within a sphere whose radius is about 0.4 of its atom's shortest bond, so a change in that bond at the face changes the value by that alone.", "The cut breaks 12.6 Sr–O (2.53 to 2.78 Å), 4.2 Ru–O (1.96 Å) and 4.2 Y–O (2.23 Å) bonds per nm², besides 4.2 Sr–O (3.27 Å) contacts, for the two new faces together.", "The slab's atoms weren't shaken in DFT, so any distortion that orders the orbitals at the face may have been missed. In our tests with a U on six faces whose ions have a choice of orbitals, shaking lowered two surface energies, by 12 and 23%.", "The slab is bare and stoichiometric. A learned potential (PET-OMat) chose its cut and starting positions, from which r²SCAN relaxed it, with its middle held. A reconstruction may have been missed.", "The remaining notes are on the crystal's structure and ground state.", "r²SCAN can choose the wrong magnetic order, or give one to a crystal that really has none."], "caution": "The crystal's structure or ground state is in some doubt; see the notes after the results.", "values": {"surface_energy_J_per_m2": 1.33, "ionisation_energy_eV": 5.33, "electron_affinity_eV": 4.22, "ionisation_energy_hse06_eV": 6.32, "electron_affinity_hse06_eV": 3.93, "gap_at_face_eV": 0.96, "filled_surface_states_above_valence_top_eV": 0.15, "tensile_surface_stress_averaged_over_directions_N_per_m": 0.7, "outer_atoms_move_out_from_slab_middle_A": {"O": -0.34}, "moment_within_spheres_of_topmost_atoms_μB": {"Ru": 1.37}, "their_moment_within_spheres_in_the_crystal_μB": {"Ru": 1.6}}, "structure": {"cell": {"a": 5.767, "b": 5.808, "c": 9.969, "beta": 124.98}, "sites": [["Sr", "4e", 0.2585, 0.0338, 0.7508], ["Y", "2a", 0, 0, 0], ["Ru", "2d", 0.5, 0, 0.5], ["O", "4e", 0.1944, 0.0176, 0.2667], ["O", "4e", 0.2694, 0.6999, 0.0375], ["O", "4e", 0.3425, 0.2302, 0.0394]], "relaxed_in": "r²SCAN", "starting_structure": "a calculated one from the Materials Project", "slab": {"atoms": 60, "thickness_A": 17.3, "surface_cell": {"a": 5.81, "b": 8.17, "gamma": 90.0}}}, "ground_state": {"method": "r²SCAN", "program": "dft", "energy_above_hull_meV_per_atom": 0, "magnetic_order": "antiferromagnetic"}, "notes_on_the_results": {"notes": ["The remaining notes are on the crystal's structure and ground state.", "Without a U, the gap in r²SCAN of a compound with moments on an open d shell can be several times too narrow.", "The ground state leaves out spin–orbit coupling, which is strong on Ru, and can change or remove the moments, and with them the order and any gap."]}, "run_times": {"this_property": ["The learned potential PET-OMat, first guess at the structure, which DFT may not use (20 atoms): 9 s on 4 vCPUs (AMD EPYC).", "The learned potential PET-OMat, screening and relaxations of candidate slabs, 3 runs (at most 96 atoms): from 96 s (1 face) to 6.5 min (14 faces) on 16 vCPUs (AMD EPYC), summing to 10 min.", "r²SCAN single point, 8 runs (spin-polarised): from 15 s (20 atoms, 48 k-points) to 5.8 min (60 atoms, 25 k-points, cell with vacuum) on 16 vCPUs, summing to 13 min.", "r²SCAN relaxation in a fixed cell, 2 runs (40 atoms, spin-polarised, cell with vacuum, 6 steps): 55 s (6 k-points) and 56 s (9 k-points) on 16 vCPUs (AMD EPYC).", "r²SCAN relaxation in a fixed cell (40 atoms, 6 k-points, spin-polarised, cell with vacuum, 7 steps): 2.2 min on 4 vCPUs (Intel Xeon 6975P-C).", "r²SCAN single point, 6 runs (spin-polarised): from 19 s (20 atoms, 60 k-points) to 5.3 min (40 atoms, 25 k-points, cell with vacuum) on 4 vCPUs, summing to 14 min.", "r²SCAN relaxation in a fixed cell, 3 runs (60 atoms, spin-polarised, cell with vacuum): from 92 s (6 k-points, 7 steps) to 5.4 min (16 k-points, 7 steps) on 16 vCPUs (Intel Xeon), summing to 8.9 min.", "r²SCAN single point with band energies, 4 runs (spin-polarised): from 11 s (20 atoms, 30 k-points, bands at 1 k-point) to 4.8 min (60 atoms, 12 k-points, bands at 29 k-points, cell with vacuum) on 16 vCPUs (Intel Xeon), summing to 13 min.", "HSE06 single point with band energies (20 atoms, 30 k-points, bands at 4 k-points, spin-polarised): 26 s on 16 vCPUs (AMD EPYC).", "HSE06 single point, 3 runs (40 atoms, spin-polarised, cell with vacuum): from 98 s to 3.9 min (both of those: 6 k-points) on 16 vCPUs, summing to 9.3 min.", "Together these used 16 vCPU-hours.", "These runs were for 3 cuts of its faces together."]}}